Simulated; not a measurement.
{"formula": "Pd2AgZn", "space_group": "P4/mmm", "property": "relaxed structure and formation energy", "method": {"name": "r²SCAN", "program": "dft", "known_error": "On alloys and other crystals with few anions or none in our tests, it missed measured formation enthalpies by 0.05 eV per atom and volumes by 1.5% on average. Its competing phases and elements may have used any of our builds. Put on one zero, their energies agreed within 0.13 meV per atom in nine of ten, but about one magnetic run in fifty ended in another state."}, "notes": ["A learned potential took the relaxation's first steps, and DFT finished it. No distortion of lower symmetry was looked for, except any that an order of spins or orbitals brings, so the crystal may be unstable against one.", "The hull is built from a list of measured and predicted phases of these elements, in the same method. Most of those were relaxed by a learned potential and then loosely by DFT, which in a few left the potential's cell as it was.", "In our tests the cohesive energies of 22 transition metals missed by 0.4 eV per atom on average, and a compound carries its elements' errors in proportion.", "The states at the Fermi level are averaged over about 0.1 eV.", "The formation energy is relative to fcc Pd (ferromagnetic in r²SCAN, unlike the real metal; the moments lower that metal by about 10 meV per Pd atom), fcc Ag and hcp Zn."], "values": {"formation_energy_eV_per_atom": -0.383, "energy_above_hull_meV_per_atom": 0, "cohesive_energy_eV_per_atom": 3.52, "band_gap_eV": 0.0, "states_at_fermi_level_per_eV_per_atom": 0.23, "unenhanced_sommerfeld_coefficient_mJ_per_K2_per_mol_of_atoms": 0.54, "density_g_per_cm3": 10.69, "volume_Å3_per_atom": 14.99, "magnetic_order": "none", "dimensions_of_bonding": 3, "is_polar": false, "nearest_neighbours_Å": {"Pd–Zn": 2.59, "Pd–Ag": 2.83}, "neighbours": {"Pd": "4 Zn at 2.59 Å, 4 Ag at 2.83 Å and 5 Pd (4 at 2.96 and 1 at 3.05 Å)", "Ag": "8 Pd at 2.83 Å and 4 Ag at 2.96 Å [cuboctahedron]", "Zn": "8 Pd at 2.59 Å and 4 Zn at 2.96 Å [distorted cuboctahedron]"}, "shortest_distances_of_other_pairs_Å": {"Ag–Zn": 3.43}, "lowest_mixture_of_other_formulas": [{"formula": "Pd2Ag2Zn", "space_group": "I4/mmm", "share_of_atoms": 0.625, "formation_energy_eV_per_atom": -0.311, "structure_is_from": "Alexandria"}, {"formula": "Pd2Zn", "space_group": "Pnma", "share_of_atoms": 0.375, "formation_energy_eV_per_atom": -0.48, "structure_is_from": "the Materials Project"}], "energy_above_that_mixture_meV_per_atom": -8}, "structure": {"cell": {"a": 2.955, "c": 6.864}, "sites": [["Pd", "2g", 0, 0, 0.2777], ["Ag", "1c", 0.5, 0.5, 0], ["Zn", "1d", 0.5, 0.5, 0.5]], "relaxed_in": "r²SCAN", "before_relaxation": {"source": "a calculated one from the Open Quantum Materials Database", "space_group": "P4/mmm", "cell": {"a": 2.992, "c": 6.955}, "sites": [["Pd", "2g", 0, 0, 0.2773], ["Ag", "1c", 0.5, 0.5, 0], ["Zn", "1d", 0.5, 0.5, 0.5]]}}, "notes_on_the_results": {"notes": ["Another structure of this formula, one from the Materials Project in space group Fm-3m, lies 59 meV per atom above the crystal.", "The relaxed crystal is itself among the listed phases, one from OQMD.", "No lower state came from starting with parallel spins."]}, "run_times": {"relaxation_and_ground_state": ["The learned potential PET-MAD, first guess at the structure, which DFT may not use (4 atoms): 11 s on 4 vCPUs (AMD EPYC).", "r²SCAN single point, 4 runs (4 atoms): from 7 s (144 k-points, spin-polarised) to 11 s (576 k-points, spin-polarised, light settings) on 4 vCPUs (AMD EPYC), summing to 35 s.", "r²SCAN relaxation (4 atoms, 600 k-points, 5 steps): 9 s on 4 vCPUs (AMD EPYC).", "r²SCAN relaxation (4 atoms, 3,468 k-points, 7 steps): 20 s on 16 vCPUs (AMD EPYC).", "r²SCAN single point with band energies (4 atoms, 726 k-points, bands at 325 k-points): 15 s on 4 vCPUs (AMD EPYC).", "Together these used 10 vCPU-minutes."]}}